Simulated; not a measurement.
{"formula": "Sr2EuBiO6", "space_group": "R-3", "property": "band gap", "method": {"name": "HSE06, without phonons or spin–orbit coupling", "program": "dft", "known_error": "We have no test on trivalent europium, whose empty 4f level may set the gap, and in our tests on three chalcogenides of divalent europium, whose gaps start from 4f levels, HSE06 was 1 to 1.5 eV narrower than the measured gap."}, "notes": ["The least direct gap is taken within one spin.", "Spin–orbit coupling, which is left out, splits a partly filled f shell, and may change this gap markedly.", "Coordinates of k are in the reciprocal axes of the conventional cell.", "The remaining notes are on the crystal's structure and ground state.", "r²SCAN puts Eu's filled 4f levels too high, which narrows the gap of a compound of divalent Eu or closes it, and its volume can be 5% too small. It also binds trivalent Eu too weakly, by about 0.6 eV for each Eu atom beyond its usual error, in our test against measurement.", "r²SCAN can choose the wrong magnetic order, or give one to a crystal that really has none."], "caution": "The crystal's structure or ground state is in some doubt; see the notes after the results.", "values": {"band_gap_eV": 3.34, "gap_type": "indirect", "valence_top_at": "zone-boundary point k = (0.5, 0, 0.5)", "conduction_bottom_at": "zone-boundary point k = (0, 0, 1.5)", "least_direct_gap_eV": 3.44, "least_direct_gap_at": "zone-boundary point k = (0, 0, 1.5)", "band_gap_with_spin_orbit_eV": null}, "structure": {"cell": {"a": 6.064, "c": 14.449}, "sites": [["Sr", "6c", 0, 0, 0.2602], ["Eu", "3a", 0, 0, 0], ["Bi", "3b", 0, 0, 0.5], ["O", "18f", 0.0228, 0.4232, 0.2507]], "relaxed_in": "r²SCAN", "starting_structure": "a calculated one from the Alexandria database"}, "ground_state": {"method": "r²SCAN", "program": "dft", "energy_above_hull_meV_per_atom": 16, "band_gap_eV": 0.44, "band_gap_with_spin_orbit_eV": 0.39, "magnetic_order": "ferromagnetic", "kind_of_order_is_decided_in_this_method": false}, "notes_on_the_results": {"notes": ["Both edges belong to the majority spin.", "HSE06 with spin–orbit coupling isn't set up here for magnets. The change that the coupling makes in r²SCAN would leave a gap of 3.29 eV, but what it does to this partly filled shell there needn't hold in HSE06.", "The remaining notes are on the crystal's structure and ground state.", "The crystal lies 16 meV per atom above another structure of this formula, one from the Materials Project in space group P2_1/c.", "Its Eu has a moment of about 6 μB, which marks it as trivalent, or nearly so. The real trivalent ion has no moment in its ground state, since its orbital moment, which is left out here, cancels its spin. r²SCAN also puts its one empty majority-spin 4f level at or just above the Fermi level, which closes any real gap or makes it far too narrow.", "The magnetic order is undecided, since the lowest states are too close to rank with confidence.", "The gap depends on the order: in r²SCAN and on the same k-points, another state, with opposed spins and no net moment, has a gap that is 0.16 eV wider."]}, "run_times": {"this_property": ["HSE06 single point with band energies (10 atoms, 4×4×4 k-mesh, bands at 1 k-point, spin-polarised): 30 s on 16 vCPUs (Intel Xeon)."]}}